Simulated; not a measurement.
{"formula": "Ba2Ga6O11", "space_group": "Pnnm", "property": "point defect", "of": {"defect": "Sn on Ga's site", "site": ["Ga", "2c", 0, 0.5, 0]}, "method": {"name": "HSE06 supercell at one k-point, with the atoms held where r²SCAN left them after a search in PBEsol, and corrected for its size", "program": "VASP 6.6.1, with our DFT code for the band gap and the permittivities, and pydefect 0.10.1 for the correction"}, "notes": ["Only the nearest neighbours are listed, so longer bonds may be left out.", "The remaining notes are on the crystal's structure and ground state.", "The gap in r²SCAN is typically 20 to 30% too narrow, by our tests."], "caution": "Some of these results are doubtful; see the notes after them.", "values": {"host_band_gap_eV": 4.54, "stable_charges": [1, 0], "transition_levels": [{"charges": "+1/0", "above_valence_band_eV": 4.51, "below_conduction_band_eV": 0.03, "kind": "shallow donor"}]}, "structure": {"cell": {"a": 5.096, "b": 22.998, "c": 8.805}, "sites": [["Ba", "4g", 0.0335, 0.155, 0], ["Ba", "4g", 0.3936, 0.6402, 0], ["Ga", "2a", 0, 0, 0], ["Ga", "2c", 0, 0.5, 0], ["Ga", "4e", 0, 0, 0.3328], ["Ga", "8h", 0.0103, 0.4272, 0.3207], ["Ga", "8h", 0.1137, 0.2868, 0.2058], ["O", "4g", 0.0605, 0.2989, 0], ["O", "4g", 0.3275, 0.0546, 0], ["O", "4g", 0.3279, 0.456, 0], ["O", "8h", 0.0063, 0.6529, 0.3208], ["O", "8h", 0.0278, 0.7835, 0.2632], ["O", "8h", 0.1442, 0.951, 0.1633], ["O", "8h", 0.1777, 0.548, 0.1576]], "relaxed_in": "r²SCAN", "starting_structure": "a calculated one from the Materials Project"}, "ground_state": {"method": "r²SCAN", "program": "our DFT code", "energy_above_hull_meV_per_atom": 0, "magnetic_order": "none"}, "notes_on_the_results": {"notes": ["Charges from +1 to −1 were calculated, in a supercell of 152 atoms whose images lie 10.2 Å apart. There, at one mean-value k-point, away from Γ, VASP relaxed twelve defect structures with PBEsol, and then, with r²SCAN, the best at each charge that the defect held. A relaxation stops, often at its first step in the second functional, once it is predicted to gain under 4 meV more in the first or 8 meV in the second, and that gain is counted. One that runs out of steps may have up to 50 meV left. The size correction (after Kumagai and Oba) uses a static permittivity of 11.5 to 13.1 by axis. Of three sites it is on the one that is lowest at a charge of +1, by 0.10 and 0.88 eV in PBEsol. Its other charges were started only there, and on another site its levels may differ. Of the five sites that Ga has, only three were calculated.", "VASP then ran HSE06 on two of the defect's structures and on the perfect cell, with the atoms held. Those are the states that were stable in r²SCAN or might become so, and the hybrid hasn't tested any other charge. The valence-band top is the perfect cell's highest level, moved by r²SCAN's step from its k-point to the true top, and the gap of 4.5 eV is HSE06's by our DFT code.", "As the Fermi level rises through the gap, the defect's charge goes from +1 to 0. (+1/0) is shallow: no deeper state of its electron was found, and a hydrogen-like model with a calculated band mass of 0.34 free-electron masses binds it by roughly 0.03 eV. No negative state was found to be stable in the gap.", "Counting from the valence-band top, the study from r²SCAN's energies, in the same gap, has (+1/0) shallow, about 0.03 eV from the conduction-band bottom by a hydrogen-like model.", "At a charge of +1, it has 6 O at 2.02 to 2.06 Å, where Ga had 6 O at 1.95 to 1.99 Å.", "At a charge of −1 the extra electrons spread widely from each of the search's usual starting structures that settled in PBEsol, whose conduction band lies too low. So four distorted starting structures were relaxed again at a k-point where that band lies 0.72 eV higher. None gave a settled structure with those electrons localised in the gap. A DX centre isn't ruled out.", "A shallow level's depth isn't the hybrid's own, since the model takes its mass and permittivity from the study in r²SCAN. HSE06 often makes so wide a gap too narrow, by a few tenths of an eV or, in the widest, by over 2 eV, so levels may lie further from one edge or both than is given, and one just inside the true gap may be missed."], "on_the_method": {"known_error": "Twenty donors' levels were 0.13 eV from measured ones on average, but the eight deeper than 0.1 eV were 0.3 off and the worst 1.2."}}, "run_times": {"this_property": ["Our DFT code, r²SCAN single point (76 atoms, 15 k-points): 15 s on 16 vCPUs (AMD EPYC).", "Our DFT code, HSE06 single point with band energies (76 atoms, 6 k-points, bands at 1 k-point): 6.0 min on 32 vCPUs (Intel Xeon).", "Our DFT code, r²SCAN single point with band energies (76 atoms, 24 k-points, bands at 4 k-points): 31 s on 16 vCPUs (AMD EPYC).", "Our DFT code, r²SCAN DFPT Γ-point phonons, permittivity and Born charges with their ground state (76 atoms, 15 k-points, further k-points of its own for the field's response): 10 min on 16 vCPUs (AMD EPYC).", "pydefect, finite-size charge corrections, 15 runs: 2 to 5 s each on 4 vCPUs (AMD EPYC), summing to 51 s.", "Its runs, timed or not, include those on the perfect crystal, and the semilocal search for the defect's structures."]}}